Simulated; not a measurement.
{"formula": "La2Au4Al3Si", "space_group": "P-4m2", "property": "plasma frequency and Fermi velocity", "method": {"name": "r²SCAN", "program": "The DFT code and BoltzTraP2 26.3.1", "known_error": "In our tests on 28 metals, its plasma frequencies missed the measured ones by 13% in the median and were mostly too high, most of all in the magnets Fe and FeSn, at 1.7 and 2.6 times the measured."}, "notes": ["BoltzTraP2 interpolated the bands from 654 irreducible k-points. The sums over the Fermi surface are at 300 K, without spin–orbit coupling. The plasma frequency is Drude's, unscreened. All electrons are taken to have one mean free path λ, which isn't calculated. Correlations that make electrons heavier are left out."], "values": {"plasma_frequency_eV": 4.77, "rms_fermi_velocity_1e5_m_per_s": 5.91, "resistivity_times_mean_free_path_1e-16_ohm_m2": 13.8, "lowest_plasma_frequency_eV": 3.33, "highest_plasma_frequency_eV": 5.35, "resistivity_times_mean_free_path_along_best_axis_1e-16_ohm_m2": 11.3, "resistivity_times_mean_free_path_along_worst_axis_1e-16_ohm_m2": 24.3}, "structure": {"cell": {"a": 4.445, "c": 10.358}, "sites": [["La", "2g", 0, 0.5, 0.254], ["Au", "1a", 0, 0, 0], ["Au", "1b", 0.5, 0.5, 0], ["Au", "2g", 0, 0.5, 0.6233], ["Al", "1c", 0.5, 0.5, 0.5], ["Al", "2g", 0, 0.5, 0.8705], ["Si", "1d", 0, 0, 0.5]], "relaxed_in": "r²SCAN", "starting_structure": "a calculated one from the Alexandria database"}, "ground_state": {"method": "r²SCAN", "program": "dft", "energy_above_hull_meV_per_atom": 40, "magnetic_order": "none"}, "notes_on_the_results": {"notes": ["The plasma frequency is 5.35 eV in the ab plane and 3.33 along c, with a root mean square of 4.77. On their own k-mesh, these sums have 0.51 states per eV and atom at the Fermi level.", "The resistivity times λ is 11.3 × 10⁻¹⁶ Ω m² in the ab plane and 24.3 along c, with a harmonic mean of 13.8."]}, "run_times": {"this_property": ["r²SCAN single point with band energies (10 atoms, 256 k-points, bands at 50 k-points): 27 s on 4 vCPUs (AMD EPYC).", "r²SCAN single point with band energies, 6 runs (10 atoms, 256 k-points): from 10 s (bands at 252 k-points) to 32 s (bands at 654 k-points) on 16 vCPUs (AMD EPYC), summing to 2.0 min.", "BoltzTraP2, band interpolation and Boltzmann transport, 4 runs (10 atoms, 6 bands): from 5 s (50 irreducible k-points) to 7 s (654 irreducible k-points) on 4 vCPUs (Intel Xeon), summing to 23 s.", "Together these used 35 vCPU-minutes."]}}